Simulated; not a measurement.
{"formula": "PuAuBi2", "space_group": "P4/nmm", "property": "relaxed structure and formation energy", "method": {"name": "r²SCAN+rVV10", "program": "dft", "known_error": "On compounds of Pa to Cm in our tests, with or without rVV10, it missed over 50 measured formation enthalpies by 0.07 to 0.08 eV per atom and 147 volumes by 2.2% on average."}, "notes": ["A learned potential took the relaxation's first steps, and DFT finished it. No distortion of lower symmetry was looked for, except any that an order of spins or orbitals brings, so the crystal may be unstable against one.", "The values with spin–orbit coupling rest on a further run, with no atom moved and the spins started along c. All the others leave it out. With Pa to Cm we haven't tested the coupling's effect on the formation energy against measurement, and it can differ much between functionals and between programs.", "The hull is built from a list of measured and predicted phases of these elements, in the same method. Most of those were relaxed by a learned potential and then loosely by DFT, which in a few left the potential's cell as it was.", "In our tests the cohesive energies of 22 transition metals missed by 0.4 eV per atom on average, and a compound carries its elements' errors in proportion.", "In our tests the cohesive energies of Th to Cm missed by up to 1 eV per atom.", "Without spin–orbit coupling, which lowers free atoms of Tl, Pb, Bi and Po, the cohesive energy is too high.", "The density takes Pu's mass number as 244.", "The states at the Fermi level are averaged over about 0.1 eV.", "A label such as Bi1 counts that element's sites, in the structure's order.", "Our list of phases has no other structure of this formula, so none was compared.", "A partly filled 5f shell has several states in r²SCAN, and a calculation can end in one that is up to 0.1 eV per atom above the lowest, with another gap and another ranking of the magnetic orders. In our tests, r²SCAN's volumes for metals with moments on plutonium ran from 6% too small to 10% too large.", "The moments on plutonium are the spins alone, without the orbital moment, which opposes the spin and is usually as large or larger. The real moments on plutonium, and their order, may be quite different, and in many such metals they vanish. With five 5f electrons plutonium's real moment is about 1 μB at most, and with six it is zero, so a larger spin here doesn't mean a larger real moment.", "Plutonium has no stable isotope, so this crystal is radioactive.", "DFT can miss strong correlation in the 5f bands of plutonium, so the real states at the Fermi level may be quite different.", "r²SCAN+rVV10 can give a metal moments that are too large, or that the real one lacks, and can choose the wrong order."], "caution": "Some of these results are doubtful; see the notes after them.", "values": {"formation_energy_eV_per_atom": -0.498, "energy_above_hull_meV_per_atom": 0, "cohesive_energy_eV_per_atom": 3.65, "band_gap_eV": 0.0, "states_at_fermi_level_per_eV_per_atom": 0.63, "unenhanced_sommerfeld_coefficient_mJ_per_K2_per_mol_of_atoms": 1.49, "density_g_per_cm3": 13.71, "volume_Å3_per_atom": 26.01, "magnetic_order": "antiferromagnetic", "kind_of_order_is_decided_in_this_method": true, "net_moment_μB_per_formula_unit": 0.0, "formation_energy_with_spin_orbit_eV_per_atom": -0.455, "band_gap_with_spin_orbit_eV": 0.0, "states_at_fermi_level_with_spin_orbit_per_eV_per_atom": 0.83, "dimensions_of_bonding": 3, "is_polar": false, "nearest_neighbours_Å": {"Au–Bi": 2.97, "Pu–Au": 3.25, "Bi–Bi": 3.26}, "neighbours": {"Pu": "4 Au at 3.25 Å and 8 Bi (4 at 3.29 and 4 at 3.48 Å) [cuboctahedron]", "Au": "4 Bi at 2.97 Å, 4 Pu at 3.25 Å and 4 Au at 3.26 Å", "Bi1": "4 Bi at 3.26 Å and 4 Pu at 3.48 Å", "Bi2": "4 Au at 2.97 Å and 4 Pu at 3.29 Å"}, "lowest_mixture_of_other_formulas": [{"formula": "PuBi2", "space_group": "Cmcm", "share_of_atoms": 0.5, "formation_energy_eV_per_atom": -0.564, "structure_is_from": "Alexandria"}, {"formula": "PuAu3", "space_group": "Pmmn", "share_of_atoms": 0.333, "formation_energy_eV_per_atom": -0.514, "structure_is_by_analogy": true}, {"formula": "Bi", "share_of_atoms": 0.167}], "energy_above_that_mixture_meV_per_atom": -45}, "structure": {"origin_choice": 2, "cell": {"a": 4.608, "c": 9.8}, "sites": [["Pu", "2c", 0.25, 0.25, 0.2344], ["Au", "2a", 0.75, 0.25, 0], ["Bi", "2b", 0.75, 0.25, 0.5], ["Bi", "2c", 0.25, 0.25, 0.8081]], "relaxed_in": "r²SCAN+rVV10", "before_relaxation": {"source": "a guess, made by putting other elements into another crystal's structure, and relaxing or resizing it with learned potentials", "space_group": "P4/nmm", "origin_choice": 2, "cell": {"a": 4.702, "c": 9.583}, "sites": [["Pu", "2c", 0.25, 0.25, 0.2304], ["Au", "2a", 0.75, 0.25, 0], ["Bi", "2b", 0.75, 0.25, 0.5], ["Bi", "2c", 0.25, 0.25, 0.81]]}}, "notes_on_the_results": {"notes": ["The formation energy is relative to distorted δ-Pu (not its usual form, antiferromagnetic in r²SCAN+rVV10, unlike the real metal), fcc Au and rhombohedral Bi.", "The relaxed crystal is itself among the listed phases, one built by analogy with a form of CeAuBi₂.", "Spin–orbit coupling's change in the states at the Fermi level is so large that it may come from a sharp peak in the density of states, and is then unreliable."]}, "run_times": {"relaxation_and_ground_state": ["The learned potential PET-OMat, first guess at the structure, which DFT may not use (8 atoms): 8 s on 4 vCPUs (AMD EPYC).", "r²SCAN+rVV10 single point, 4 runs (8 atoms, spin-polarised): from 38 s (216 k-points, light settings) to 58 s (75 k-points) on 4 vCPUs, summing to 3.0 min.", "r²SCAN+rVV10 single point, 6 runs (spin-polarised): from 18 s to 58 s (both of those: 8 atoms, 432 k-points) on 16 vCPUs, summing to 3.9 min.", "r²SCAN+rVV10 relaxation, 2 runs (8 atoms, spin-polarised): 1.8 min (192 k-points, 7 steps) and 2.2 min (432 k-points, 4 steps) on 16 vCPUs (Intel Xeon).", "r²SCAN+rVV10 single point with band energies (8 atoms, 432 k-points, bands at 121 k-points, spin-polarised): 40 s on 16 vCPUs (AMD EPYC).", "r²SCAN+rVV10 single point with density of states (8 atoms, 147 k-points, 1,176-point k-mesh for the density of states, spin-polarised): 57 s on 16 vCPUs (Intel Xeon).", "r²SCAN+rVV10+SOC single point with density of states (8 atoms, 147 k-points, 1,176-point k-mesh for the density of states): 5.0 min on 16 vCPUs (Intel Xeon).", "Together these used 4.1 vCPU-hours."]}}